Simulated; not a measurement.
{"formula": "TlSrBr2Cl", "space_group": "Cmcm", "property": "orbital make-up of the electronic states", "method": {"name": "r²SCAN+rVV10, with Löwdin's projections of the states", "program": "our DFT code", "known_error": "In our tests on 61 crystals, our DFT code and VASP agreed within 0.05 eV on a centre and 1 point on a share nine times in ten, but another choice of orbitals often changes a share by 10 to 60% of itself, and typically moves a centre by 0.1 eV, or by 0.3 for an early metal's d and 0.7 for a metal's p."}, "notes": ["Our DFT code projects the states on free atoms' orbitals, made orthogonal by Löwdin's method, and our own script averages over energy, so counts and shares are approximate.", "A shell's centre is the mean energy of the middle 80% of its filled states, over all its element's atoms, and its marks are the means around their 10% and 90% points. Its count includes its share of the bonds, so a formally empty shell has one too.", "Energies are from the valence-band top, and states are counted down to −17 eV. A shell may have gaps between its marks, so its centre is a mean and needn't be a level. Weight in a distant band can pull a mark far out, and the centre too.", "The shares of the highest filled and the lowest empty state are means over any states that are degenerate with them. Those within 0.3 eV can differ, since a flatter band nearby can outweigh that state.", "The rest of the states lies in shells that aren't named, such as most elements' outer s, or in no orbital, as between the atoms. Most metals' empty p shells aren't projected on, so their neighbours' counts and shares take in part of that weight.", "The empty d shell of Sr is projected on for the shares, and not for the counts.", "The d shell of Sr is wide enough to take in part of the neighbours' states, so its weight in the filled states can be too high.", "These states are calculated without spin–orbit coupling, which would split Br 4p and Tl 6p.", "The remaining notes are on the crystal's structure and ground state.", "Without spin–orbit coupling, the gap in r²SCAN+rVV10 of a halide of Tl or Pb is typically about 10% too narrow.", "With spin–orbit coupling a gap in r²SCAN+rVV10 is usually too narrow, so it needn't be nearer the real one than the gap without."], "values": {"filled_shells": {"Tl 6s": {"electrons_per_atom": 2.0, "centre_eV": -3.04, "lower_mark_eV": -4.2, "upper_mark_eV": -0.3}, "Tl 6p": {"electrons_per_atom": 0.8, "centre_eV": null, "lower_mark_eV": null, "upper_mark_eV": -1.3}, "Br 4p": {"electrons_per_atom": 5.6, "centre_eV": -1.25, "lower_mark_eV": -2.3, "upper_mark_eV": -0.5}, "Cl 3p": {"electrons_per_atom": 5.7, "centre_eV": -1.97, "lower_mark_eV": -3.0, "upper_mark_eV": -1.0}}, "shares_within_0.3_eV_of_the_valence_band_top_percent": {"Br 4p": 59, "Tl 6s": 29, "Cl 3p": 8, "Sr 4d": 3, "the rest": 1}, "shares_within_0.3_eV_of_the_conduction_band_bottom_percent": {"Tl 6p": 62, "Sr 4d": 11, "Br 4p": 3, "Cl 3p": 1, "the rest": 23}, "shares_of_the_highest_filled_state_percent": {"Br 4p": 58, "Tl 6s": 30, "Cl 3p": 10, "the rest": 1}, "shares_of_the_lowest_empty_state_percent": {"Tl 6p": 61, "Sr 4d": 11, "Br 4p": 2, "the rest": 26}}, "structure": {"cell": {"a": 4.438, "b": 14.143, "c": 10.546}, "sites": [["Tl", "4c", 0, 0.2637, 0.25], ["Sr", "4a", 0, 0, 0], ["Br", "8f", 0, 0.3591, 0.5567], ["Cl", "4c", 0, 0.9228, 0.25]], "relaxed_in": "r²SCAN+rVV10", "starting_structure": "a calculated one, made by putting other elements into a structure from the Materials Project or the Crystallography Open Database and relaxing it with the learned potential PET-OMat"}, "ground_state": {"method": "r²SCAN+rVV10", "program": "our DFT code", "energy_above_hull_meV_per_atom": 51, "magnetic_order": "none"}, "notes_on_the_results": {"notes": ["Part of Tl 6p lies far down, among the s bands, which pull its lower mark down to −13.8 eV, and can pull its centre too, which comes out at −4.07 eV, so neither is given as a value."]}, "run_times": {"this_property": ["Our DFT code, r²SCAN+rVV10 single point with density of states, 2 runs (10 atoms, 108 k-points, 1,014-point k-mesh for the density of states): 16 to 25 s each on 16 vCPUs.", "Of these, the runs added for the analysis of the shells (methods run: r²SCAN+rVV10) used 6.7 vCPU-minutes.", "Of these, the runs added for the analysis of the band edges (methods run: r²SCAN+rVV10) used 4.3 vCPU-minutes.", "A calculation may also rest on runs that weren't added for it."]}}